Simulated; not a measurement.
{"formula": "LaPtSn3", "space_group": "Cmmm", "property": "relaxed structure and formation energy", "method": {"name": "r²SCAN", "program": "our DFT code", "known_error": "On alloys and other crystals with few anions or none in our tests, it missed measured formation enthalpies by 0.05 eV per atom and volumes by 1.5% on average. Its competing phases and elements may have used any of our builds. Put on one zero, their energies agreed within 0.13 meV per atom in nine of ten, but about one magnetic run in fifty ended in another state."}, "notes": ["A learned potential took the relaxation's first steps, and DFT finished it. No distortion of lower symmetry was looked for, except any that an order of spins or orbitals brings, so the crystal may be unstable against one.", "The values with spin–orbit coupling rest on a further run, with no atom moved. All the others leave it out. In our tests on six compounds, our DFT code and VASP differed by 0.01 eV per atom on average in the coupling's effect on the formation energy.", "The hull is built from a list of measured and predicted phases of these elements, in the same method. Most of those were relaxed by a learned potential and then loosely by DFT, which in a few left the potential's cell as it was.", "In our tests the cohesive energies of 22 transition metals missed by 0.4 eV per atom on average, and a compound carries its elements' errors in proportion.", "The states at the Fermi level are averaged over about 0.1 eV.", "A label such as Sn1 counts that element's sites, in the structure's order.", "The formation energy is relative to double hcp La, fcc Pt and grey Sn.", "Our list of phases has no other structure of this formula, so none was compared.", "r²SCAN puts grey tin, the reference for Sn, about 0.1 eV per atom too far below white tin, the metal (against the real difference in Mehl et al., arXiv:2010.07168). So a metal's formation energy can be about 0.1 eV too high for each Sn atom, as our fit to measured intermetallics also finds, with a wide scatter. That changes its energy above the hull only where elemental Sn is a competing phase."], "structure": {"cell": {"a": 4.624, "b": 24.687, "c": 4.561}, "sites": [["La", "4i", 0, 0.1672, 0], ["Pt", "4j", 0, 0.3867, 0.5], ["Sn", "4i", 0, 0.4424, 0], ["Sn", "4j", 0, 0.0579, 0.5], ["Sn", "4j", 0, 0.282, 0.5]], "relaxed_in": "r²SCAN", "before_relaxation": {"source": "a calculated one from the Alexandria database", "space_group": "Cmmm", "cell": {"a": 4.649, "b": 24.935, "c": 4.561}, "sites": [["La", "4i", 0, 0.167, 0], ["Pt", "4j", 0, 0.3857, 0.5], ["Sn", "4i", 0, 0.4423, 0], ["Sn", "4j", 0, 0.058, 0.5], ["Sn", "4j", 0, 0.2817, 0.5]]}}, "values": {"formation_energy_eV_per_atom": -0.748, "energy_above_hull_meV_per_atom": 11, "cohesive_energy_eV_per_atom": 4.63, "band_gap_eV": 0.0, "states_at_fermi_level_per_eV_per_atom": 0.26, "unenhanced_sommerfeld_coefficient_mJ_per_K2_per_mol_of_atoms": 0.62, "density_g_per_cm3": 8.8, "volume_Å3_per_atom": 26.03, "magnetic_order": "none", "formation_energy_with_spin_orbit_eV_per_atom": -0.737, "band_gap_with_spin_orbit_eV": 0.0, "states_at_fermi_level_with_spin_orbit_per_eV_per_atom": 0.26, "dimensions_of_bonding": 3, "is_polar": false, "nearest_neighbours_Å": {"Pt–Sn": 2.58, "La–Sn": 3.48}, "neighbours": {"La": "10 Sn at 3.48 to 3.64 Å and 4 Pt at 3.51 Å", "Pt": "5 Sn (1 at 2.58, 2 at 2.66 and 2 at 2.69 Å) and 4 La at 3.51 Å", "Sn1": "2 Pt at 2.66 Å, 5 Sn (1 at 2.85 and 4 at 3.25 Å) and 2 La at 3.56 Å", "Sn2": "2 Pt at 2.69 Å, 5 Sn (1 at 2.86 and 4 at 3.25 Å) and 2 La at 3.53 Å", "Sn3": "1 Pt at 2.58 Å, 2 Sn at 2.80 Å and 6 La (4 at 3.48 and 2 at 3.64 Å)"}, "lowest_mixture_of_other_formulas": [{"formula": "LaPtSn2", "space_group": "Immm", "share_of_atoms": 0.8, "formation_energy_eV_per_atom": -0.95, "structure_is_from": "Alexandria"}, {"formula": "Sn", "share_of_atoms": 0.2}], "energy_above_that_mixture_meV_per_atom": 11}, "notes_on_the_results": {"notes": ["The relaxed crystal is itself among the listed phases, one from Alexandria.", "No lower state came from starting with parallel or opposed spins."]}, "run_times": {"relaxation_and_ground_state": ["The learned potential PET-MAD, first guess at the structure, which DFT may not use (10 atoms): 11 s on 4 vCPUs (AMD EPYC).", "Our DFT code, r²SCAN single point, 9 runs (10 atoms): from 13 s (128 k-points, light settings) to 32 s (128 k-points, spin-polarised, light settings) on 4 vCPUs (AMD EPYC), summing to 3.1 min.", "Our DFT code, r²SCAN single point, 4 runs (20 atoms, spin-polarised, light settings): from 16 s (64 k-points) to 29 s (98 k-points) on 16 vCPUs (AMD EPYC), summing to 80 s.", "Our DFT code, r²SCAN relaxation (10 atoms, 144 k-points, 5 steps): 11 s on 16 vCPUs (AMD EPYC).", "Our DFT code, r²SCAN single point with band energies (10 atoms, 243 k-points, bands at 152 k-points): 10 s on 16 vCPUs (AMD EPYC).", "Our DFT code, r²SCAN single point with density of states (10 atoms, 100 k-points, 800-point k-mesh for the density of states): 13 s on 16 vCPUs (AMD EPYC).", "Our DFT code, r²SCAN+SOC single point with density of states (10 atoms, 100 k-points, 800-point k-mesh for the density of states): 40 s on 16 vCPUs (AMD EPYC).", "Together these used 54 vCPU-minutes."]}}